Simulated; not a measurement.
{"formula": "LaN", "space_group": "Fm-3m", "property": "relaxed structure and formation energy", "method": {"name": "r²SCAN", "program": "dft", "known_error": "On compounds other than oxides and halides in our tests, it missed measured formation enthalpies by 0.06 eV per atom and volumes by 1.6% on average. Its competing phases and elements may have used any of our builds. Put on one zero, their energies agreed within 0.13 meV per atom in nine of ten, but about one magnetic run in fifty ended in another state."}, "notes": ["A learned potential took the relaxation's first steps, and DFT finished it. No distortion of lower symmetry was looked for, except any that an order of spins or orbitals brings, so the crystal may be unstable against one.", "The hull is built from a list of measured and predicted phases of these elements, in the same method. Most of those were relaxed by a learned potential and then loosely by DFT, which in a few left the potential's cell as it was.", "The formation energy is relative to double hcp La and N₂ molecules.", "A real form can lie above another if it is made at high pressure or temperature. DFT can also misrank two forms, as r²SCAN puts rutile above anatase, and hcp Co above bcc."], "caution": "Some of these results are doubtful; see the notes after them.", "values": {"formation_energy_eV_per_atom": -1.519, "energy_above_hull_meV_per_atom": 12, "cohesive_energy_eV_per_atom": 5.88, "band_gap_eV": 0.2, "gap_is_direct": true, "least_direct_gap_eV": 0.2, "density_g_per_cm3": 6.8, "volume_Å3_per_atom": 18.66, "magnetic_order": "none", "dimensions_of_bonding": 3, "is_polar": false, "nearest_neighbours_Å": {"La–N": 2.65}, "neighbours": {"La": "6 N at 2.65 Å and 12 La at 3.75 Å [LaN₆ octahedron]", "N": "6 La at 2.65 Å"}, "lowest_mixture_of_other_formulas": [{"formula": "La6N5", "space_group": "C2/m", "share_of_atoms": 0.786, "formation_energy_eV_per_atom": -1.408, "structure_is_from": "Alexandria"}, {"formula": "LaN2", "space_group": "C2/c", "share_of_atoms": 0.214, "formation_energy_eV_per_atom": -1.047, "structure_is_from": "OQMD"}], "energy_above_that_mixture_meV_per_atom": -189}, "measured": ["Measured at an unlisted temperature: a = 5.290 Å (Monatshefte für Chemie 111, 1185, 1980; COD 1537959). The relaxed volume is 0.8% larger.", "The measured enthalpy of formation is −1.572 eV per atom, at 298 K, taken here to be of the form with space group Fm-3m (quoted by Friedrich and Curtarolo, arXiv:2310.18187, 2023).", "The measured bulk modulus is 135 GPa, at 300 K, by high-pressure x-ray diffraction, on a powder (Schneider et al., Journal of Applied Physics, 2012).", "A measured enthalpy of formation is usually for about 298 K, and from the elements in their standard states. It includes zero-point motion and the heat that the compound and its elements take up from 0 K, which a calculated formation energy leaves out.", "A measured gap includes the effects of vibrations and of spin–orbit coupling, which usually narrow it, and an optical one is lower again by the exciton's binding. Where the gap is indirect, a value that isn't said to be direct or indirect may be the lowest direct gap.", "Measured: cohesive energy 6.26 eV per atom.", "Measured: cohesive energy 1205 kJ/mol (heats of formation).", "Measured: density 6.85 g/cm³ (cubic, theoretical (fully dense) density).", "Measured: density 6.73 g/cm³ (cubic, 298 K).", "Measured: formation enthalpy -303 kJ/mol, or -1.57 eV/atom (298 K).", "Measured: formation enthalpy -72 kcal/mol (298 K).", "Measured: formation enthalpy -72 kcal/mol (NaCl type).", "Measured: volume 18.30 Å³/atom (diffraction)."], "structure": {"cell": {"a": 5.305}, "sites": [["La", "4a", 0, 0, 0], ["N", "4b", 0.5, 0.5, 0.5]], "relaxed_in": "r²SCAN", "before_relaxation": {"source": "a measured one from the Crystallography Open Database", "space_group": "Fm-3m", "cell": {"a": 5.29}, "sites": [["La", "4a", 0, 0, 0], ["N", "4b", 0.5, 0.5, 0.5]]}}, "notes_on_the_results": {"notes": ["With a gap as narrow as this crystal's, r²SCAN can put the wrong valley lowest, as it does in Ge.", "Through its 6 N, La shares edges with 12 La, and corners with 6 La (La–N–La 180°).", "The crystal lies 12 meV per atom above another structure of this formula, one from our own calculations in space group I4mm. That structure has a formation energy of −1.531 eV per atom and 18.8 Å³ per atom, and is listed with 2 atoms in its primitive cell. On its own mesh of k-points, that structure's gap is 0.2 eV in r²SCAN (a full calculation, which looks between those k-points, may find it up to 1 eV narrower, or closed).", "The relaxed crystal is itself among the listed phases, one from the Materials Project, and the Materials Project or the COD lists a sample in its space group.", "No moments survive from a start with parallel spins.", "The band gap is direct, at X.", "In r²SCAN, a gap as narrow as this crystal's is often half the real one, or less."]}, "run_times": {"relaxation_and_ground_state": ["r²SCAN single point, 5 runs (2 atoms): from 2 s (1,024 k-points) to 3 s (14×14×14 k-mesh) on 4 vCPUs (AMD EPYC), summing to 12 s.", "r²SCAN relaxation (2 atoms, 14×14×14 k-mesh, 5 steps): 4 s on 4 vCPUs (AMD EPYC).", "r²SCAN single point with band energies, 2 runs (2 atoms, 8×8×8 k-mesh): 3 s (bands at 108 k-points) and 3 s (bands at 3 k-points) on 4 vCPUs (AMD EPYC).", "Together these used 88 vCPU-seconds."]}}